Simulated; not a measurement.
{"formula": "Mg3Ag4Zn4", "space_group": "I4/mmm", "property": "optical response and colour of a metal", "method": {"name": "r²SCAN", "program": "dft", "known_error": "In our tests on 21 metals, its reflectance near 633 nm missed the measured one by 4 percentage points in the median, but by 19 to 28 in copper, TiN and AuAl₂, and in an earlier test by 38 in VN."}, "notes": ["The spectrum is that of independent particles, without local fields or spin–orbit coupling. The free electrons' damping isn't calculated, but taken as 0.1 eV. The transitions between bands are smeared by 0.1 eV, and their lifetimes, which would smooth peaks and dips, are left out.", "A reflectance is a flat surface's at normal incidence, and the colour is that of its mirror reflection in daylight. They and ε are means over polarisations. The film is free-standing and has that mean ε, and the sunlight is AM1.5G. The sphere is far smaller than the wavelength, and a value for a range is a mean over photon energy. The dip is the lowest clear local minimum from 390 to 750 nm, and its place is only rough.", "r²SCAN puts the filled d bands of Ag too high, so any transitions from them begin too low, in a true metal by some tenths of an eV.", "The lowest plasmon is taken as the first energy at which ε₁ rises through zero with an ε₂ under 2, or under 5 if that zero is sharp. The strongest peak of energy loss can lie far higher. Over 8 eV ε₁ often grazes zero, so the plasmon can be many eV wide, and another zero could have counted. Its energy hasn't been tested against measurement."], "structure": {"cell": {"a": 3.263, "c": 34.157}, "sites": [["Mg", "2a", 0, 0, 0], ["Mg", "4e", 0, 0, 0.3618], ["Ag", "4e", 0, 0, 0.1868], ["Ag", "4e", 0, 0, 0.4505], ["Zn", "4e", 0, 0, 0.0904], ["Zn", "4e", 0, 0, 0.2705]], "relaxed_in": "r²SCAN", "starting_structure": "a calculated one from the Alexandria database"}, "values": {"unscreened_plasma_energy_of_free_electrons_eV": 7.63, "least_unscreened_plasma_energy_over_polarisations_eV": 7.07, "polarisation_of_plasmon_and_onset": "across c", "lowest_plasmon_eV": 9.4, "interband_onset_eV": null, "reflectance_percent": {"450 nm": 70, "550 nm": 68, "633 nm": 67, "650 nm": 67}, "permittivity_at_633_nm": {"ε1": -11, "ε2": 19}, "dip_in_reflectance": {"wavelength_nm": 640, "reflectance_percent": 67}, "interband_ε2": {"0.5 eV": 75, "0.75 eV": 33, "1 eV": 21, "1.25 eV": 15, "1.5 eV": 16, "2 eV": 19, "3 eV": 11, "5 eV": 2.2}, "plasmonic_quality_−ε1/ε2_at_633_nm": 0.6, "colour_CIELAB": {"L*": 86, "a*": 0, "b*": -2, "C*": 2}, "sunlight_absorbed_by_an_opaque_piece_percent": 22, "daylight_through_a_10_nm_film_percent": 21, "width_of_hyperbolic_range_eV": 0.0, "absorption_of_a_small_sphere_in_water_um2_per_um3": {"400 to 700 nm": 12, "700 to 1350 nm": 3.3}, "mean_interband_ε2_from_800_to_2500_nm": 27}, "ground_state": {"method": "r²SCAN", "program": "dft", "energy_above_hull_meV_per_atom": 42, "magnetic_order": "none"}, "notes_on_the_results": {"notes": ["The free electrons' plasma energy is 7.63 eV (7.9 across c and 7.1 along c). The plasmon is given for light polarised across c, where the crystal conducts best. With the transitions between bands, the lowest plasmon lies at 9.40 eV, where that polarisation's ε₁ rises through zero and ε₂, with the free electrons' part, is 1.4.", "For light polarised across c, the ε₂ of the transitions between bands is already over 1 at 0.3 eV, the lowest energy that is looked at, so no onset is given. A clear window, in which it stays under 1 just above the plasmon, is looked for only where the plasmon lies under 5 eV.", "At 633 nm, by axis, ε is −15 + 19i across c and −4.4 + 19i along c. Depending on the polarisation, it reflects 71% across c and 58% along c, a contrast of 13 points.", "The absorption of a small sphere of it in water has no strong, clear peak between 0.5 and 5 eV, but rises to 240 μm² per μm³ by 5 eV. The sphere's plasmon needs ε₁ near −3.5 and a small ε₂.", "The remaining notes are on the crystal's structure and ground state.", "The crystal's relaxation began in space group Immm with 11 atoms in the primitive cell, and ended within 0.03 Å of the higher symmetry of space group I4/mmm."]}, "run_times": {"this_property": ["r²SCAN single point with independent-particle optics (11 atoms, 400 k-points, 100-point k-mesh for the optics, 134 bands, k·p interpolation between the k-points): 51 s on 4 vCPUs (AMD EPYC)."]}}